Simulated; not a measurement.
{"formula": "Mn", "space_group": "Cmcm", "property": "electric field gradients and quadrupole couplings", "method": {"name": "r²SCAN", "program": "dft", "known_error": "In our tests on 74 crystals, none a known magnet or with a U, 83 quadrupole couplings lay typically 10% from the measured ones, but small ones can be far off, and in four salts with nearly degenerate d orbitals Fe's Mössbauer splittings were mostly 1.6 to 3 times too large."}, "notes": ["The gradients are for atoms at rest. Vzz is the tensor's principal value of largest size. A coupling is the size of eQVzz/h, for the isotope's tabulated quadrupole moment Q (Stone, IAEA, INDC(NDS)-0833, 2021). A site's number counts its element's sites in the structure's order.", "The gradients are those of the magnetic state, whose order, uneven filling of the orbitals or slight distortion can give a site a gradient or an asymmetry that the structure's symmetry forbids. Where it makes a site's atoms differ, the largest is given. An NQR line leaves out the hyperfine field of that order, which would split it.", "The remaining notes are on the crystal's structure and ground state.", "r²SCAN can give a metal moments that are too large, or that the real one lacks, and can choose the wrong order.", "r²SCAN's large moments on Mn made several metals' volumes over 5% too large in our tests."], "values": {"sites": {"Mn1": {"Vzz_1e21_V_per_m2": -0.52, "asymmetry": 0.47, "Vzz_axis": "along c", "isotope": "55Mn", "quadrupole_coupling_size_MHz": 4.14, "highest_NQR_line_MHz": 1.19}, "Mn2": {"Vzz_1e21_V_per_m2": 2.12, "asymmetry": 0.16, "Vzz_axis": "along a (towards a neighbouring Mn)", "isotope": "55Mn", "quadrupole_coupling_size_MHz": 16.9, "highest_NQR_line_MHz": 5.06}, "Mn3": {"Vzz_1e21_V_per_m2": 1.76, "asymmetry": 0.45, "Vzz_axis": "along a (towards a neighbouring Mn)", "isotope": "55Mn", "quadrupole_coupling_size_MHz": 14.1, "highest_NQR_line_MHz": 4.07}}}, "structure": {"cell": {"a": 2.761, "b": 10.148, "c": 8.542}, "sites": [["Mn", "4c", 0, 0.0243, 0.25], ["Mn", "4c", 0, 0.7496, 0.25], ["Mn", "8f", 0, 0.3691, 0.0313]], "relaxed_in": "r²SCAN", "starting_structure": "a calculated one from the Alexandria database"}, "ground_state": {"method": "r²SCAN", "program": "dft", "energy_above_hull_meV_per_atom": 84, "magnetic_order": "antiferromagnetic"}, "notes_on_the_results": {"notes": ["By Löwdin's projections, Mn1's d orbitals hold 5.56 electrons, and dxy + dx²−y² − (dxz + dyz)/2 − dz² is 0.00, with z along the axis of Vzz; Mn2's d orbitals hold 5.64 electrons, and dxy + dx²−y² − (dxz + dyz)/2 − dz² is −0.02, with z along the axis of Vzz; Mn3's d orbitals hold 5.58 electrons, and dxy + dx²−y² − (dxz + dyz)/2 − dz² is −0.02, with z along the axis of Vzz. These counts move charge from anions to cations, so they compare only between sites with like neighbours, and to about 0.03 electron. A positive imbalance makes Vzz more positive, but uneven p orbitals, which aren't counted, often outweigh it.", "The remaining notes are on the crystal's structure and ground state.", "Another structure of this formula, in space group Im-3m, lies 84 meV per atom below the crystal."]}, "run_times": {"this_property": ["r²SCAN single point with electric field gradients, 2 runs (16 atoms, spin-polarised): 57 s (360 k-points) and 87 s (780 k-points) on 16 vCPUs (AMD EPYC).", "r²SCAN single point (16 atoms, 360 k-points, spin-polarised): 65 s on 16 vCPUs (AMD EPYC).", "Together these used 56 vCPU-minutes."]}}